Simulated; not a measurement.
{"formula": "SrMnO3", "space_group": "C222_1", "property": "band gap and magnetic moments under pressure", "method": {"name": "r²SCAN+U (U = 1.7 eV on Mn), from cells of slightly less and more volume with the shape and atoms relaxed, at 0 K", "program": "dft", "known_error": "In our tests of r²SCAN on nine mostly stiff crystals without moments, the gap's dE/d ln V was on average 1.0 eV from the measured one and its dE/dP 7 meV per GPa, though a soft crystal's error per GPa can be many times that, and those tests say nothing of a magnet's slopes."}, "notes": ["The remaining notes are on the crystal's structure and ground state.", "In our tests on oxides, the gap in r²SCAN with a U missed measured ones by 0.5 eV on average, and was about as often too wide as too narrow.", "r²SCAN+U can choose the wrong magnetic order, or give one to a crystal that really has none."], "caution": "Some of these results are doubtful; see the notes after them.", "structure": {"cell": {"a": 5.452, "b": 9.434, "c": 9.085}, "sites": [["Sr", "4a", 0.0167, 0, 0], ["Sr", "4b", 0, 0.3359, 0.25], ["Mn", "8c", 0.0156, 0.3329, 0.887], ["O", "4a", 0.5344, 0, 0], ["O", "4b", 0, 0.8193, 0.25], ["O", "8c", 0.2153, 0.2498, 0.4867], ["O", "8c", 0.227, 0.4086, 0.7382]], "relaxed_in": "r²SCAN+U (U = 1.7 eV on Mn)", "starting_structure": "a calculated one from the Materials Project"}, "values": {"gap_slope_with_pressure_meV_per_GPa": 17.0, "gap_slope_with_log_volume_eV": -2.35, "least_direct_gap_slope_with_log_volume_eV": -2.35, "log_moment_slope_with_log_volume": 0.42, "hydrostatic_bulk_modulus_GPa": 138}, "measured": ["The measured bulk modulus is 115.6 GPa, at room temperature, by x-ray diffraction under pressure, on a powder, for the crystal whose published structure has space group P6_3/mmc (Nielsen et al., Physical Review B, 2014).", "A bulk modulus that is fitted to volumes under pressure depends on how fast the fit lets it rise with pressure, and can be off by several per cent. At room temperature it also tends to lie below its value at 0 K.", "Measured on SrMnO3 (6-layer polytype, P63/mmc): bulk modulus 143.7 GPa (powder, synchrotron XRD in diamond anvil cell).", "Measured on SrMnO3 (4-layer polytype, P63/mmc): bulk modulus 115.6 GPa (powder, synchrotron XRD in diamond anvil cell)."], "ground_state": {"method": "r²SCAN+U", "program": "dft", "energy_above_hull_meV_per_atom": 0, "band_gap_eV": 2.39, "magnetic_order": "antiferromagnetic"}, "notes_on_the_results": {"notes": ["With 2% less and more volume (steps of 0.02 in ln V), and the shape and atoms relaxed, in the same magnetic order, the pressure changes by +2.89 and −2.64 GPa, which is a bulk modulus of 138 GPa. Each 1% of volume changes a by 0.37%, b by 0.35% and c by 0.28%.", "The r²SCAN+U gap changes by +46 meV when squeezed and by −48 meV when stretched, so dE/d ln V is −2.35 eV and dE/dP is 17.0 meV per GPa.", "The gap stays direct, so the least direct gap has nearly the same slope.", "The integral of the spin density's size, which is 0.63 μB per atom, changes by −0.82% when squeezed and by +0.85% when stretched, so d ln m/d ln V is 0.42.", "Its elastic constants didn't settle whether the structure is mechanically stable, and these results are for it with its symmetry kept."]}, "run_times": {"this_property": ["r²SCAN+U relaxation in a fixed cell, 6 runs (20 atoms, 180 k-points, spin-polarised): from 46 s (1 step) to 99 s (5 steps) on 16 vCPUs (AMD EPYC), summing to 7.1 min.", "r²SCAN+U single point with band energies, 3 runs (20 atoms, 180 k-points, bands at 58 k-points, spin-polarised): 42 to 53 s each on 16 vCPUs (AMD EPYC), summing to 2.3 min.", "Together these used 2.5 vCPU-hours."]}}